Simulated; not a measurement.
{"formula": "V6O13", "space_group": "C2/m", "property": "the elastic constants, and the bulk, shear and Young's moduli", "method": {"name": "small strains, starting from the crystal as relaxed in r²SCAN", "program": "our DFT code", "run_in": "r²SCAN", "as_run": ["Our DFT code strained the relaxed crystal, in r²SCAN."], "in_general": "The cell is strained slightly along each independent direction, its atoms are relaxed, and the elastic constants are read from the stresses, in the ground state's own method and magnetic order. The moduli are Hill's means for a dense polycrystal at 0 K. They say how a perfect crystal gives at first, and nothing of when it yields or breaks. Our DFT code, VASP or ABINIT gives the forces and stresses, and our own scripts fit the constants to them. Outside our DFT code they also relax the atoms, and they correct VASP's stress for its cutoff.", "caveats": ["The ground state's runs didn't search the filling of the open d or f shell, so a state of lower energy, perhaps with a gap, may have been missed."]}, "notes": ["Our DFT code strained the relaxed crystal, in r²SCAN."], "values": {"bulk_modulus_in_GPa": 185, "shear_modulus_in_GPa": 74, "Young's_modulus_in_GPa": 197}, "structure": {"cell": {"a": 11.866, "b": 3.656, "c": 10.131, "beta": 100.76}, "sites": [["V", "4i", 0.0878, 0, 0.6381], ["V", "4i", 0.1471, 0, -0.0005], ["V", "4i", 0.2103, 0, 0.3628], ["O", "2a", 0, 0, 0], ["O", "4i", 0.0628, 0, 0.4075], ["O", "4i", 0.1136, 0, 0.8037], ["O", "4i", 0.1767, 0, 0.1982], ["O", "4i", 0.2513, 0, 0.5937], ["O", "4i", 0.32, 0, 0.999], ["O", "4i", 0.3793, 0, 0.3856]], "relaxed_in": "r²SCAN", "starting_structure": "a measured one from the Crystallography Open Database"}, "notes_on_the_results": {"notes": ["Elastic constants in GPa (atoms relaxed under strains of about 2%, x along a and y in the plane of a and b): C₁₁ = 323, C₁₂ = 160, C₁₃ = 103, C₂₂ = 364, C₂₃ = 104, C₃₃ = 270, C₄₄ = 63.9, C₅₅ = 67.3, C₆₆ = 55.6, C₁₅ = 1.5, C₂₅ = −0.5, C₃₅ = 7.0, C₄₆ = −1.6.", "A polycrystal, by Hill's mean: bulk modulus 185 GPa, shear modulus 74.4 GPa, Young's modulus 197 GPa, Poisson's ratio 0.32."]}, "run_times": {"this_calculation": ["Our DFT code, r²SCAN relaxation in a fixed cell for the elastic constants, 6 runs (19 atoms, 1,350 k-points, spin-polarised): from 7.4 min (4 steps) to 37 min (7 steps) on 16 vCPUs, summing to 2.1 h.", "Our DFT code, r²SCAN relaxation in a fixed cell for the elastic constants, 3 runs (19 atoms, 1,350 k-points, spin-polarised): from 2.4 min (7 steps) to 2.7 min (8 steps) on one H100 GPU, summing to 7.9 min.", "Together these used 34 vCPU-hours and 7.9 min of an H100."]}}